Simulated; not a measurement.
{"step": "MoO2F2* + AlH2* → AlH2F* + MoO2F*", "face": "Mo(110)", "about": "Part of a network of reactions for the thermal atomic layer deposition of Mo on itself. The slab was cut from the crystal at rev-vdW-DF2's lattice (a = 3.149 Å), and is 6.7 Å thick, with its lowest 50% of atoms held. In rev-vdW-DF2's tests of this slab with Cl, CO and an adatom, a finer k-mesh than the energies' moved an energy of adsorption by up to 0.03 eV (1.5%), a wider cell (where the site was the same) by 0.02 eV (0.8%), and more held layers by 0.02 eV (0.9%), where the percentages are of those energies' mean size. ", "method": "Plane-wave PAW DFT in our DFT code. rev-vdW-DF2 made the structures and vibrations, from starts that learned potentials proposed, and r²SCAN+rVV10, optB88-vdW and RPBE are single points on those structures. optB88-vdW is close kin to rev-vdW-DF2, so their agreement shows little, and RPBE has no dispersion, so it binds large fragments too weakly. A star marks what is adsorbed. Each fragment is alone in its cell on a clean face, where a film that grows is crowded and rough. Energies are electronic, with no zero-point energy unless they say so. The slab is Mo64, with its lowest 32 atoms held, in a cell of 1.12 nm² by 22.5 Å, with a dipole correction. Its k-mesh is 2×2 shifted for structures and 3×3 for energies, which are extrapolated from a Gaussian smearing of 0.2 eV. Each energy had a search for lower electronic states. rev-vdW-DF2's also tested for a magnet, and the other methods have spin only where it found one. Wavenumbers are with the slab held still, so by the reduced mass the stretch of a bond to one of its atoms is too low, by up to about half where that atom is much the lighter. Reactants and products are each at their lowest found, and apart, from runs that aren't among those timed here. For a metal complex that any cycle doses, a whole silane, H2, O2, O3 and N2O, that is only among the forms in which it lands from the gas. Atoms count as bonded within 1.22 times the sum of their covalent radii plus 0.1 Å, and hollows of different stacking aren't told apart.", "search": "The learned potential PET-MAD began 18 scans and 40 guesses with the bonds half made, and refined the lowest, which it also tried at 24 other places. Another learned potential climbed from 32 copies of the lowest tops. DFT tried 3 of the lowest paths, and a lower one may exist. Moves between sites and conformers are taken to be faster than the step. One calculator jumped between all these structures, which is the likely cause of any warning on its trajectory's energy.", "known_errors": ["Against 15 barriers of small molecules on Ru, Rh, Ir and NiAl, derived from measurements (three are those of functionals that match molecular beams, one of them RPBE), the mean absolute error was 0.41 eV (46% of the mean size) in rev-vdW-DF2, 0.50 (55%) in r²SCAN+rVV10, 0.35 (39%) in optB88-vdW and 0.16 (18%) in RPBE. On average rev-vdW-DF2 put the 7 from the gas 0.56 eV (77%) too low, the 5 splittings on the surface 0.29 eV (31%) too low and the 3 recombinations 0.28 eV (22%) too high. In rev-vdW-DF2, 29 differences between them of over 0.2 eV (0.87 on average) were 58% off, and 86% had the right sign. So rev-vdW-DF2 missed our pass mark (0.2 eV and 25%, with differences under 50% off and 85% right in sign). RPBE met it. Trends between faces are barely tested. No measured case had a halogen, a precursor or a large ligand, or was on Mo or a silicide.", "In all 26 whole reactions that were checked against tabulated enthalpies (of metal halides, carbonyls and RuO₄), all four methods put the way from the gaseous precursor to the film too far uphill, by a mean 1.6 to 1.9 eV a molecule (47% to 57% of the mean size). Their spread doesn't show this error, and how it's shared among the steps is unknown.", "A random 162 steps were searched again on PET-MAD alone, about three times as hard and from another seed. In rev-vdW-DF2 its top was over 0.1 eV lower (about 14% of a typical barrier) in 24, and that much higher in 11. Only 10 of the lower ones were converged saddles that lead to the products, and those were at most 0.5 eV lower.", "As a test of the program alone, VASP made r²SCAN+rVV10 single points on the same structures for 1099 steps of smaller fragments without spin. Its barriers differed from our DFT code's by a mean 0.004 eV (0.6% of their mean size), and by at most 0.03."], "outcome": "The top is a saddle that was converged on DFT's forces, with a negative curvature along its mode. DFT relaxations from its two sides gave the structures before and after it. Those could stop at 0.05 eV/Å, so either may be a shelf and no true minimum.", "top_above_the_reactants_eV": {"rev-vdW-DF2": 0.51, "r²SCAN+rVV10": 0.48, "optB88-vdW": 0.48, "RPBE": 0.69, "range": "0.21 eV, 39% of their mean size (0.03 eV without RPBE)"}, "reaction_energy_eV": {"rev-vdW-DF2": -1.07, "r²SCAN+rVV10": -1.14, "optB88-vdW": -1.05, "RPBE": -1.13, "range": "0.09 eV, 8% of their mean size (0.09 eV without RPBE)", "signs": "agree"}, "rates": {"about": "By transition-state theory, at kT/h over the highest in free energy of the top and the two sides, with no tunnelling, diffusion or count of equivalent paths. Where two fragments meet, a constant is per site, and is to be multiplied by both coverages. The adsorbate's atoms vibrate harmonically on a rigid slab, with imaginary modes and those under 50 cm⁻¹ raised to that, which understates the entropy of what is loosely bound.", "°C": [200, 300, 400], "forward": {"rev-vdW-DF2_zero_point_change_to_the_top_eV": -0.01, "rev-vdW-DF2_prefactor_over_the_top_at_300_°C_per_s": "1.8e+12", "log10_rate_constant_per_s": {"rev-vdW-DF2": [6.9, 7.9, 8.5], "r²SCAN+rVV10": [7.2, 8.1, 8.7], "optB88-vdW": [7.3, 8.1, 8.8], "RPBE": [5.0, 6.3, 7.2], "range": [2.3, 1.8, 1.6], "range_without_RPBE": [0.4, 0.2, 0.3]}}, "backward": {"rev-vdW-DF2_zero_point_change_to_the_top_eV": -0.01, "rev-vdW-DF2_prefactor_over_the_top_at_300_°C_per_s": "9.5e+11", "log10_rate_constant_per_s": {"rev-vdW-DF2": [-4.8, -1.8, 0.2], "r²SCAN+rVV10": [-5.2, -2.2, -0.1], "optB88-vdW": [-4.1, -1.3, 0.7], "RPBE": [-7.2, -3.9, -1.5], "range": [3.1, 2.6, 2.2], "range_without_RPBE": [1.1, 0.9, 0.8]}}}, "in_rev-vdW-DF2": {"apart": {"MoO2F2*": "Mo to 4 Mo; O to 3 Mo (×2)", "AlH2*": "Al to 4 Mo; H to 1 Mo", "AlH2F*": "Al to 3 Mo; H to 1 Mo (×2)", "MoO2F*": "Mo to 4 Mo; O to 3 Mo (×2)"}, "along_the_path": {"before": {"eV_against_the_top_on_the_structures_mesh": -0.21, "parting_Mo1–F2_Å": 2.06, "forming_F2–Al6_Å": 4.04, "bonded": "Mo to 3 Mo; F to 1 Mo; O to 3 Mo (×2); Al to 4 Mo; H to 1 Mo"}, "top": {"eV_against_the_top_on_the_structures_mesh": 0.0, "parting_Mo1–F2_Å": 2.07, "forming_F2–Al6_Å": 2.79, "bonded": "Mo to 3 Mo; F to 1 Mo; O to 3 Mo (×2); Al to 2 Mo; H to 1 Mo"}, "after": {"eV_against_the_top_on_the_structures_mesh": -1.2, "parting_Mo1–F2_Å": 3.82, "forming_F2–Al6_Å": 1.67, "bonded": "Mo to 3 Mo; O to 3 Mo (×2); Al to 3 Mo; H to 1 Mo (×2)"}}, "at_the_top": {"bonds_to_the_slab_Å": {"Mo1–Mo(s)": [2.37, 2.77, 2.88], "F2–Mo(s)": [2.32], "O4–Mo(s)": [2.06, 2.07, 2.25], "O5–Mo(s)": [2.04, 2.1, 2.17], "Al6–Mo(s)": [2.64, 2.65], "H8–Mo(s)": [1.84]}, "own_bonds_Å": {"Mo1–F2": 2.07, "Mo1–F3": 1.88, "Mo1–O4": 2.03, "Mo1–O5": 2.31, "Al6–H7": 1.58, "Al6–H8": 1.79}, "bader_charge_e": -1.95, "bader_charges_e": {"Mo1": 1.38, "F2": -0.71, "F3": -0.62, "O4": -1.12, "O5": -1.09, "Al6": 1.5, "H7": -0.67, "H8": -0.61}, "work_function_eV": {"clean": 4.84, "with_it": 5.36}, "d_band_centre_of_the_bonded_atoms_when_clean_eV": -0.21, "largest_move_of_a_slab_atom_Å": 0.16, "wavenumbers_cm-1": "85i 53 97 134 143 144 177 199 225 269 286 310 318 349 361 423 447 458 469 553 630 1054 1460 1894", "structure_Å": "Mo1 0.00 0.00 2.08; F2 0.52 1.98 2.43; F3 0.87 -0.65 3.61; O4 -1.51 1.14 1.33; O5 0.59 -2.11 1.33; Al6 0.58 4.76 2.26; H7 0.74 4.87 3.83; H8 -1.17 4.69 1.89; Mo(s) -1.84 -0.47 0.06; Mo(s) 1.10 -0.45 0.03; Mo(s) 0.14 2.13 0.15; Mo(s) -2.74 2.17 0.04; Mo(s) -0.82 -2.94 0.11; Mo(s) 1.98 -3.05 0.08; Mo(s) -0.89 4.72 0.07; Mo(s) 1.93 4.70 -0.02"}}, "run_times": ["a search for a fragment's poses with the learned potential PET-MAD (69 atoms): 888 s on 16 vCPUs (AMD EPYC).", "a search for a step's saddles with the learned potential PET-MAD (72 atoms): 1,697 s on 16 vCPUs (AMD EPYC).", "rev-vdW-DF2 search for a saddle and its ends in our DFT code, with the learned potential PET-MAD choosing the steps, 2 runs (72 atoms): 525 to 3,120 s each on 16 vCPUs (AMD EPYC).", "rev-vdW-DF2 relaxation of a slab in our DFT code (64 atoms): 29 s on 16 vCPUs (AMD EPYC).", "rev-vdW-DF2 single point on a slab in our DFT code, with a search for lower electronic states, 3 runs (64 to 72 atoms): 19 to 619 s each on 16 vCPUs (AMD EPYC, Intel Xeon).", "r²SCAN+rVV10 single point on a slab in our DFT code, with a search for lower electronic states, 2 runs (64 to 72 atoms): 123 to 149 s each on 16 vCPUs (AMD EPYC).", "optB88-vdW single point on a slab in our DFT code, with a search for lower electronic states, 2 runs (64 to 72 atoms): 37 to 56 s each on 16 vCPUs (AMD EPYC).", "RPBE single point on a slab in our DFT code, with a search for lower electronic states, 2 runs (64 to 72 atoms): 32 to 71 s each on 16 vCPUs (AMD EPYC, Intel Xeon).", "searches for saddles and their ends with a learned potential, and not DFT (72 atoms): 46 s on one shared H100.", "rev-vdW-DF2 force constants of an adsorbate by finite differences in our DFT code, 2 runs (72 atoms): 361 to 948 s each on 16 vCPUs (AMD EPYC, Intel Xeon)."]}